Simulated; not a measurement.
{"formula": "Sc3Pd2In", "space_group": "P4/mmm", "property": "electric field gradients and quadrupole couplings", "method": {"name": "r²SCAN", "program": "our DFT code", "known_error": "In our tests on 74 crystals, 83 quadrupole couplings of various elements lay typically 10% from the measured ones, and within 25% four times in five, though small ones can be far off."}, "notes": ["The gradients are for atoms at rest. Vzz is the tensor's principal value of largest size. A coupling is the size of eQVzz/h, for the isotope's tabulated quadrupole moment Q (Stone, IAEA, INDC(NDS)-0833, 2021). A site's number counts its element's sites in the structure's order.", "Spin–orbit coupling is left out, which can move the gradients at and beside In. In our tests it moved some heavy elements' by next to nothing, and Bi's in Bi₂Se₃ by over half.", "The gradient at Pd is what is left of large parts that cancel. In our repeats of gradients over 0.3 × 10²¹ V/m² that passed our other checks, our DFT code's and VASP's sizes differed by over a quarter at 3 of 36 sites of Pd and 12 of 55 of Pt."], "caution": "Some of these results are doubtful; see the notes after them.", "structure": {"cell": {"a": 3.316, "c": 10.605}, "sites": [["Sc", "1a", 0, 0, 0], ["Sc", "2g", 0, 0, 0.3069], ["Pd", "2h", 0.5, 0.5, 0.1582], ["In", "1d", 0.5, 0.5, 0.5]], "relaxed_in": "r²SCAN", "starting_structure": "a calculated one from the Alexandria database"}, "values": {"sites": {"Sc1": {"Vzz_1e21_V_per_m2": -0.77, "asymmetry": 0.0, "isotope": "45Sc", "quadrupole_coupling_size_MHz": 4.12, "highest_NQR_line_MHz": 0.882}, "Sc2": {"Vzz_1e21_V_per_m2": 0.47, "asymmetry": 0.0, "isotope": "45Sc", "quadrupole_coupling_size_MHz": 2.52, "highest_NQR_line_MHz": 0.541}, "Pd": {"Vzz_1e21_V_per_m2": 2.11, "asymmetry": 0.0, "isotope": "105Pd", "quadrupole_coupling_size_MHz": 33.7, "highest_NQR_line_MHz": 10.1}, "In": {"Vzz_1e21_V_per_m2": -7.41, "asymmetry": 0.0, "Vzz_axis": "along c", "isotope": "115In", "quadrupole_coupling_size_MHz": 138, "highest_NQR_line_MHz": 23.1}}}, "ground_state": {"method": "r²SCAN", "program": "our DFT code", "energy_above_hull_meV_per_atom": 20, "magnetic_order": "none"}, "notes_on_the_results": {"notes": ["By Löwdin's projections, In's p orbital along the axis of Vzz holds 1.04 electrons, and the two across it 0.81 each on average. These counts move charge from anions to cations, so they compare only between sites with like neighbours, and to about 0.03 electron. In our tests such counts followed large changes of a gradient, but not always those of about 10%.", "At Sc1, Sc2 and Pd, a coarser mesh of k-points may change the gradient by up to a quarter, or by 0.04 × 10²¹ V/m² where it is small."]}, "run_times": {"this_property": ["Our DFT code, r²SCAN single point with electric field gradients (6 atoms, 3,380 k-points): 10 s on 16 vCPUs (AMD EPYC).", "Our DFT code, r²SCAN single point with electric field gradients (6 atoms, 1,568 k-points): 18 s on 4 vCPUs (AMD EPYC).", "Our DFT code, r²SCAN single point (6 atoms, 726 k-points): 14 s on 4 vCPUs (AMD EPYC).", "Together these used 4.8 vCPU-minutes."]}}